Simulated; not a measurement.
{"formula": "CuAu3Zn8", "space_group": "Fmmm", "property": "electric field gradients and quadrupole couplings", "method": {"name": "r²SCAN", "program": "dft", "known_error": "These runs use's own PAW data, which differ from the ground state's."}, "notes": ["The gradients are for atoms at rest. Vzz is the tensor's principal value of largest size. A coupling is the size of eQVzz/h, for the isotope's tabulated quadrupole moment Q (Stone, IAEA, INDC(NDS)-0833, 2021). A site's number counts its element's sites in the structure's order.", "Spin–orbit coupling is left out, which can move the gradients at and beside Au. In our tests it moved some heavy elements' by next to nothing, and Bi's in Bi₂Se₃ by over half."], "caution": "Some of these results are doubtful; see the notes after them.", "values": {"sites": {"Cu": {"Vzz_1e21_V_per_m2": 3.14, "asymmetry": 0.46, "isotope": "63Cu", "quadrupole_coupling_size_MHz": 16.7, "highest_NQR_line_MHz": 8.64}, "Au1": {"Vzz_1e21_V_per_m2": 20.8, "asymmetry": 0.05, "Vzz_axis": "along a", "isotope": "197Au", "quadrupole_coupling_size_MHz": 275, "highest_NQR_line_MHz": 138}, "Au2": {"Vzz_1e21_V_per_m2": 17.9, "asymmetry": 0.51, "Vzz_axis": "along a", "isotope": "197Au", "quadrupole_coupling_size_MHz": 236, "highest_NQR_line_MHz": 123}, "Zn1": {"Vzz_1e21_V_per_m2": 4.6, "asymmetry": 0.31, "isotope": "67Zn", "quadrupole_coupling_size_MHz": 13.6, "highest_NQR_line_MHz": 4.0}, "Zn2": {"Vzz_1e21_V_per_m2": 3.61, "asymmetry": 0.2, "isotope": "67Zn", "quadrupole_coupling_size_MHz": 10.6, "highest_NQR_line_MHz": 3.17}}}, "structure": {"cell": {"a": 6.242, "b": 8.737, "c": 14.122}, "sites": [["Cu", "4a", 0, 0, 0], ["Au", "4b", 0, 0, 0.5], ["Au", "8f", 0.25, 0.25, 0.25], ["Zn", "16m", 0, 0.2441, 0.0948], ["Zn", "16n", 0.2351, 0, 0.1476]], "relaxed_in": "r²SCAN", "starting_structure": "a calculated one from the Alexandria database"}, "ground_state": {"method": "r²SCAN", "program": "dft", "energy_above_hull_meV_per_atom": 51, "magnetic_order": "none"}, "notes_on_the_results": {"notes": ["At Au1, a coarser mesh of k-points changes the gradient by 6%.", "By Löwdin's projections in the DFT code, Au1's d orbitals hold 9.78 electrons, and dxy + dx²−y² − (dxz + dyz)/2 − dz² is −0.04, with z along the axis of Vzz; Au2's d orbitals hold 9.79 electrons, and dxy + dx²−y² − (dxz + dyz)/2 − dz² is −0.04, with z along the axis of Vzz. These counts move charge from anions to cations, so they compare only between sites with like neighbours, and to about 0.03 electron. A positive imbalance makes Vzz more positive, but uneven p orbitals, which aren't counted, often outweigh it.", "The gradient at Au1 and Au2 is less sure than the known error says. Those of linear gold(I) were 11 to 38% too small, and those of square-planar gold(III) up to 1.9 mm/s off, most of all where the measured one is near zero.", "At Cu, Zn1 and Zn2, a coarser mesh of k-points may change the gradient by up to a quarter, or by 0.04 × 10²¹ V/m² where it is small."]}, "run_times": {"this_property": ["r²SCAN single point with electric field gradients (12 atoms, 1,152 k-points): 94 s on 4 vCPUs (Intel Xeon).", "r²SCAN single point with electric field gradients on a coarser k-mesh as a check (12 atoms, 504 k-points): 25 s on 4 vCPUs (Intel Xeon).", "r²SCAN single point (12 atoms, 504 k-points): 27 s on 16 vCPUs (Intel Xeon).", "Together these used 15 vCPU-minutes."]}}